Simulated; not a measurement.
{"formula": "Fe3NbV2(PO4)6", "space_group": "R3", "property": "orbital make-up of the electronic states", "method": {"name": "r²SCAN+U (U = 2.5 eV on Fe and 1 eV on V), with Löwdin's projections of the states", "program": "our DFT code", "known_error": "In our tests on eleven compounds of Cr to Ni, VASP's U, which acts on other orbitals than our DFT code's, gave the d states 1 to 9 points more of the valence edge, in one made the lowest empty state another band's, and moved the d states' centre up by up to 0.4 eV and the anion's p down by up to 0.6 in the five where those were compared, while another choice of orbitals often changes a share by 10 to 60% of itself."}, "notes": ["Our DFT code projects the states on free atoms' orbitals, made orthogonal by Löwdin's method, and our own script averages over energy, so counts and shares are approximate.", "A shell's centre is the mean energy of the middle 80% of its filled states, over all its element's atoms, and its marks are the means around their 10% and 90% points. Its count includes its share of the bonds, so a formally empty shell has one too.", "What a shell has below the lowest energy that is counted, as in the 2s bands of N, O and F, is left out, so its count can be short.", "Energies are from the valence-band top, and states are counted down to −12 eV. A shell may have gaps between its marks, so its centre is a mean and needn't be a level. Weight in a distant band can pull a mark far out, and the centre too.", "The U lowers the filled states of the shell that it acts on and raises the empty ones, so these figures depend on its size.", "The shares of the highest filled and the lowest empty state are means over any states that are degenerate with them. Those within 0.3 eV can differ, since a flatter band nearby can outweigh that state.", "The rest of the states lies in shells that aren't named, such as most elements' outer s, or in no orbital, as between the atoms. Most metals' empty p shells aren't projected on, so their neighbours' counts and shares take in part of that weight.", "The remaining notes are on the crystal's structure and ground state.", "In our tests on oxides, the gap in r²SCAN with a U missed measured ones by 0.5 eV on average, and was about as often too wide as too narrow.", "r²SCAN+U can choose the wrong magnetic order, or give one to a crystal that really has none."], "values": {"filled_shells": {"Fe 3d": {"electrons_per_atom": 5.6, "centre_eV": -7.48, "lower_mark_eV": -9.5, "upper_mark_eV": -3.6}, "Nb 4d": {"electrons_per_atom": 2.5, "centre_eV": -6.97, "lower_mark_eV": -10.5, "upper_mark_eV": -3.5}, "V 3d": {"electrons_per_atom": 3.4, "centre_eV": -0.87, "lower_mark_eV": -5.7, "upper_mark_eV": 0.0}, "P 3p": {"electrons_per_atom": 1.0, "centre_eV": -7.29, "lower_mark_eV": -9.1, "upper_mark_eV": -4.4}, "O 2p": {"electrons_per_atom": 5.1, "centre_eV": -5.09, "lower_mark_eV": -9.0, "upper_mark_eV": -2.6}}, "shares_within_0.3_eV_of_the_valence_band_top_percent": {"V 3d": 86, "O 2p": 7, "Fe 3d": 4, "the rest": 2}, "shares_within_0.3_eV_of_the_conduction_band_bottom_percent": {"Fe 3d": 81, "O 2p": 8, "Nb 4d": 7, "V 3d": 2, "P 3p": 1, "the rest": 2}, "shares_of_the_highest_filled_state_percent": {"V 3d": 88, "O 2p": 9, "Fe 3d": 2, "the rest": 1}, "shares_of_the_lowest_empty_state_percent": {"Fe 3d": 71, "Nb 4d": 17, "O 2p": 6, "P 3p": 1, "V 3d": 1, "the rest": 5}, "other_spins_edge_below_the_valence_band_top_eV": 0.32, "other_spins_edge_above_the_conduction_band_bottom_eV": 0.22, "top_and_bottom_have_opposite_spins": false}, "structure": {"cell": {"a": 8.615, "c": 20.701}, "sites": [["Fe", "3a", 0, 0, 0], ["Fe", "3a", 0, 0, 0.2115], ["Fe", "3a", 0, 0, 0.4976], ["Nb", "3a", 0, 0, 0.7111], ["V", "3a", 0, 0, 0.3555], ["V", "3a", 0, 0, 0.8568], ["P", "9b", -0.0002, 0.2982, 0.6019], ["P", "9b", 0.0039, 0.7107, 0.1051], ["O", "9b", 0.0114, 0.1944, 0.6626], ["O", "9b", 0.0113, 0.8305, 0.7774], ["O", "9b", 0.0219, 0.1866, 0.2808], ["O", "9b", 0.1359, 0.6664, 0.8332], ["O", "9b", 0.1393, 0.4662, 0.2095], ["O", "9b", 0.1447, 0.6795, 0.7111], ["O", "9b", 0.1659, 0.4854, 0.5973], ["O", "9b", 0.1685, 0.6872, 0.0968]], "relaxed_in": "r²SCAN+U (U = 2.5 eV on Fe and 1 eV on V)", "starting_structure": "a calculated one from the Alexandria database"}, "ground_state": {"method": "r²SCAN+U", "program": "our DFT code", "energy_above_hull_meV_per_atom": 59, "magnetic_order": "ferrimagnetic"}, "run_times": {"this_property": ["Our DFT code, r²SCAN+U single point with density of states (36 atoms, 4×4×4 k-mesh, 8×8×8 k-mesh for the density of states, spin-polarised): 9.6 min on 16 vCPUs (AMD EPYC)."]}}